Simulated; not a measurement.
{"property": "XPS core-level shifts at a defect", "host": "wurtzite AlN", "formula": "AlN", "space_group": "P6_3mc", "defect": "Be on a site of Al next to Y on a site of Al", "symbol": "Be_Al–Y_Al(-1)", "charge": -1, "series": ["Core-level shifts of Y in wurtzite AlN", "Core-level shifts of Be in wurtzite AlN", "Core-level shifts of the host's atoms around a guest on a site of Al next to Y on a site of Al in wurtzite AlN"], "method": "Every value is calculated by DFT, and not measured, in the plane-wave PAW program VASP 6.6.1. The cell has 160 sites, on a lattice from r²SCAN in our DFT code, with one mean-value k-point, a cutoff of 410 eV and the PAW files Al_GW, Be_GW, N and Y_sv. The start is the lowest state of this charge in an earlier search of many sites, shapes and spins, in r²SCAN and HSE06. Its relaxation is in the meta-GGA r²SCAN, as a closed shell. That state's bonds, charges and core levels are used to choose at most three atoms, within 5.5 Å of the defect. On that structure, r²SCAN, the screened hybrid HSE06 and the GGA PBEsol give each one's binding energy as the difference of two total energies (ΔSCF), without and with a whole core hole. Its electron leaves the cell, the valence electrons relax, and the atoms and the other core electrons are held. The hole has no spin, and there is no spin–orbit coupling. Such an energy holds a constant of the PAW file, so only its shift is given, from a reference in the same supercell. Our own code aligns each cell with the perfect one by its far atoms' core levels, and takes out the potential of a charged defect's images, as Kumagai and Oba's point charges (Phys. Rev. B 89, 195205) in the crystal's calculated static permittivity. Bader charges are from critic2, with the smooth valence density summed in the whole density's basins, so they can differ from all-electron ones. The warm-ups start from neutral atoms' density, which in a charged cell draws a harmless warning from VASP's mixer (BRMIX).", "definitions": "A positive shift is to a higher binding energy. It's that between two peaks of one sample, with one Fermi level, in the limit of few defects. A defect that moves the Fermi level also moves all the peaks together, which isn't counted. A charged defect's own potential is counted, with no screening by free carriers or by a nearby defect of the other sign. The initial-state part is from the Kohn–Sham core level in the ground state, and the screening part is the rest, which is negative where the electrons screen the hole better than at the reference. The final state is the one that an SCF with a closed shell reached, and there are no satellites, widths or intensities. Few atoms lie beside a dilute defect, so a shift doesn't show that its peak could be seen. A small v is a vacancy.", "lab_check": "This method missed its lab check, whose mark was a mean miss of 25%. On 36 shifts of a host's atom with one or two known bonds changed, r²SCAN's mean miss was 0.63 eV, or 56% of the measured shifts' mean size (59% in HSE06 and 52% in PBEsol). Of the 34 that were measured at 0.3 eV or more, it gave 33 the right sign and 1 almost no shift, but it gave the smaller shift of Si–H in silicon the wrong sign. All are lines of O, C, Si, Ge or As, so no metal's line was checked, and none was measured at a lone defect in a bulk crystal. They are of the same bond at a surface, at an interface or in a film, where its strain, screening and charge differ. Our shift was too large in 13 of the 14 where our defect was charged (mostly O–H), and too small in 15 of the 22 where it was neutral. On 6 shifts between two forms of a guest, mostly in heavily doped or implanted samples, r²SCAN's mean miss was 2.55 eV (89%), with every sign right. Most of that miss is from two shifts in SiO₂ between forms of opposite charge, which it made about 2.5 times too large.", "known_error": "In our tests in r²SCAN, a cell about twice as large moved 35 shifts at 16 charged defects by a mean 0.02 eV (1.5% of their mean size) and at most 0.08, and 12 shifts at 6 neutral ones by a mean 0.04 eV (6%) and at most 0.15, at a deep defect in silicon. A cutoff of 600 eV with harder PAW files for the light elements moved 20 shifts by a mean 0.01 eV (0.7%). Like atoms' core levels in the perfect cells differ by up to 0.04 eV, and mostly by under 0.01, so a shift of under 0.1 eV means little. Searching 61 defects again, with three times the random moves, found a lower state at 7 of their 183 stable charges (4%).", "notes": ["For Be 1s, r²SCAN's initial-state shifts are rough, and so are its screening parts. The whole shifts aren't affected."], "lines": [{"line": "Y 3d", "atom": "Y1", "which": "the defect's own Y", "neighbours_in_r²SCAN": "5 N at 2.13 to 2.75 Å", "Bader_charge_in_r²SCAN_e": 1.95, "against": "the line of Y_Al(0) in the same crystal", "shift_eV": {"r²SCAN": -0.61, "HSE06": -0.61, "PBEsol": -0.59}, "agreement_between_methods": "The three methods agree on the sign. They span 0.02 eV, or 3% of their mean size.", "parts_in_r²SCAN_eV": {"initial_state": -0.61, "screening": 0.0}, "alignment_and_images_included_in_r²SCAN_eV": -0.46, "reference_sites_in_r²SCAN": [{"neighbours": "5 N at 2.16 to 2.92 Å", "Bader_charge_e": 1.95}]}, {"line": "Be 1s", "atom": "Be2", "which": "the defect's own Be", "neighbours_in_r²SCAN": "4 N at 1.74 to 2.03 Å", "Bader_charge_in_r²SCAN_e": 1.7, "against": "the line of Be_Al(-1) in the same crystal", "shift_eV": {"r²SCAN": -0.04, "HSE06": -0.03, "PBEsol": -0.04}, "agreement_between_methods": "The three methods agree that it's within 0.1 eV of zero. They span 0.01 eV.", "alignment_and_images_included_in_r²SCAN_eV": 0.04, "reference_sites_in_r²SCAN": [{"neighbours": "4 N at 1.83 to 1.84 Å", "Bader_charge_e": 1.7}]}, {"line": "N 1s", "atom": "N3", "which": "the N whose bonds the defect changes most, or one of several such, which is on or near a site of its own, 1.7 Å from the nearest part of the defect", "neighbours_in_r²SCAN": "1 Be at 1.74 Å, 2 Al at 1.83 Å and 1 Y at 2.13 Å", "Bader_charge_in_r²SCAN_e": -2.27, "against": "the line of N in the perfect crystal", "shift_eV": {"r²SCAN": -1.56, "HSE06": -1.56, "PBEsol": -1.47}, "agreement_between_methods": "The three methods agree on the sign. They span 0.09 eV, or 6% of their mean size.", "parts_in_r²SCAN_eV": {"initial_state": -1.42, "screening": -0.14}, "alignment_and_images_included_in_r²SCAN_eV": -0.43, "reference_sites_in_r²SCAN": [{"neighbours": "4 Al at 1.89 to 1.90 Å", "Bader_charge_e": -2.4}]}], "structure_in_r²SCAN": {"shape": "One Y lies on a 4-fold site of Al, with 5 N at 2.13 to 2.75 Å. One Be lies on a 4-fold site of Al, with 4 N at 1.74 to 2.03 Å. Those two atoms are 2.96 Å apart.", "largest_force_eV_per_Å": 0.03, "triplet_above_the_closed_shell_at_this_structure_and_k_point_eV": 5.15, "nearest_and_most_shifted_atoms": {"columns": "atom, x, y and z (Å from the defect's middle), Bader charge (e), and initial-state shift (eV; Al 2p, Be 1s, N 1s and Y 3d) from its own site in the perfect crystal, or for one of the defect's own atoms from its reference", "rows": ["Y1 0.000 0.956 1.132 +1.95 -0.61", "Be2 0.000 -0.956 -1.132 +1.70 -0.10", "N3 0.000 -1.111 0.597 -2.27 -1.42", "N4 -1.522 -1.677 -1.743 -2.40 -0.90", "N5 1.523 -1.679 -1.743 -2.40 -0.90", "N6 0.000 1.012 -1.622 -2.37 -0.46", "N7 1.802 2.053 0.645 -2.28 -0.99", "N8 -1.802 2.054 0.645 -2.28 -0.99", "N9 0.000 1.009 3.386 -2.31 -0.66", "Al10 -1.543 -3.453 -1.158 +2.40 -0.53", "Al11 1.543 -3.456 -1.160 +2.40 -0.52", "Al12 1.559 -1.763 1.295 +2.39 -0.65", "Al13 -1.559 -1.762 1.295 +2.39 -0.65", "Al14 -1.535 -1.671 -3.612 +2.40 -0.55", "Al15 1.535 -1.674 -3.611 +2.40 -0.55", "Al16 1.604 1.936 -1.214 +2.39 -0.62"]}, "references": {"Be_Al(-1)": "One Be lies on a 4-fold site of Al, with 4 N at 1.83 to 1.84 Å.", "Y_Al(0)": "One Y lies on a 4-fold site of Al, with 5 N at 2.16 to 2.92 Å."}, "primitive_cell_Å": ["3.1071 0.0000 0.0000", "-1.5536 2.6908 0.0000", "0.0000 0.0000 4.9789"], "supercell_matrix": [[-4, 0, 0], [1, -2, 2], [2, 5, 0]], "nearest_image_Å": 12.4}, "run_times": ["r²SCAN relaxation in VASP, with core levels and a triplet's single point, 3 runs (160 atoms): 482 to 799 s each on 16 vCPUs (AMD EPYC, Intel Xeon).", "r²SCAN relaxation of the perfect cell in VASP, with core levels (160 atoms): 205 s on 16 vCPUs (AMD EPYC).", "r²SCAN single point in VASP, and its Bader charges in critic2, 4 runs (160 atoms): 231 to 406 s each on 16 vCPUs (AMD EPYC).", "r²SCAN single points without a core hole and with each, in VASP, from a semilocal warm-up, 4 runs (160 atoms): 277 to 734 s each on 16 vCPUs (AMD EPYC).", "HSE06 single point without a core hole, in VASP, from a semilocal warm-up, 4 runs (160 atoms): 310 to 915 s each on 16 vCPUs (AMD EPYC, Intel Xeon).", "HSE06 single point with a core hole, in VASP, from a semilocal warm-up, 6 runs (160 atoms): 395 to 754 s each on 16 vCPUs (AMD EPYC, Intel Xeon).", "PBEsol single points without a core hole and with each, in VASP, from a semilocal warm-up, 4 runs (160 atoms): 100 to 479 s each on 16 vCPUs (AMD EPYC, Intel Xeon).", "PBEsol single point without a core hole, in VASP, from a semilocal warm-up (160 atoms): 59 s on 16 vCPUs (Intel Xeon)."]}